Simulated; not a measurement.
{"formula": "TlI3", "space_group": "Pnma", "property": "band gap", "method": {"name": "HSE06, without phonons or spin–orbit coupling, but for the values that name the coupling", "program": "dft", "known_error": "In our tests on ten halides of Tl or Pb, HSE06 without spin–orbit coupling missed the measured gap by 0.3 eV on average, either way."}, "notes": ["HSE06's band edges were sought on its k-mesh, at points where the ground state's bands lie at or near their edges, and where its own levels pointed to a narrower gap. So a place that symmetry doesn't fix is usually taken from those bands, and is only rough.", "The change that spin–orbit coupling makes to the gap is from HSE06 made self-consistent with it.", "Coordinates of k are in the reciprocal axes of the conventional cell."], "values": {"band_gap_eV": 2.21, "gap_type": "indirect", "valence_top_at": "near k = (0, 0.33, 0.49)", "conduction_bottom_at": "near k = (0, 0, 0.44)", "least_direct_gap_eV": 2.3, "least_direct_gap_at": "near k = (0, 0.16, 0.42)", "band_gap_with_spin_orbit_eV": 2.01, "least_direct_gap_with_spin_orbit_eV": 2.07}, "structure": {"cell": {"a": 10.451, "b": 6.35, "c": 9.499}, "sites": [["Tl", "4c", 0.1682, 0.25, 0.0251], ["I", "4c", 0.1239, 0.25, 0.5421], ["I", "4c", 0.3497, 0.25, 0.3423], ["I", "4c", 0.4153, 0.25, 0.7633]], "relaxed_in": "r²SCAN+rVV10", "starting_structure": "a calculated one from the Materials Project"}, "ground_state": {"method": "r²SCAN+rVV10", "program": "dft", "energy_above_hull_meV_per_atom": 0, "band_gap_eV": 1.67, "band_gap_with_spin_orbit_eV": 1.51, "magnetic_order": "none"}, "run_times": {"this_property": ["HSE06 single point with band energies (16 atoms, 16 k-points, bands at 3 k-points): 27 s on 32 vCPUs (AMD EPYC).", "HSE06 single point with band energies (16 atoms, 8 k-points, bands at 5 k-points): 34 s on 16 vCPUs (AMD EPYC).", "HSE06+SOC single point with band energies (16 atoms, 8 k-points, bands at 5 k-points): 3.6 min on 32 vCPUs (AMD EPYC).", "Together these used 2.3 vCPU-hours."]}}